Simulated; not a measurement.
{"what": "The passage of one Li atom through graphene with a six-atom hole (one ring) whose 6 rim atoms are replaced by O.", "series": ["Metals through graphene with a six-atom hole (one ring) whose 6 rim atoms are replaced by O (the metal changes)", "Li through openings in graphene (the opening changes)"], "method": "Plane-wave PAW DFT in our DFT code, with a smooth cutoff about 540 eV, Gaussian smearing of 0.05 eV, a dipole correction and a search for lower electronic states at each minimum and top. Structures, and every value that names no other method, are from r²SCAN+rVV10 on a shifted 2×2 k-mesh, at its own lattice constant. The values of HSE06+rVV10, rev-vdW-DF2, RPBE are single points at those structures, and not their own minima or saddles. HSE06's rVV10 has our DFT code's own fitted damping. RPBE has no dispersion. Each value under energies includes the change that r²SCAN+rVV10 gave on a shifted 4×4 k-mesh. The periodic cell is neutral, with one guest, and the sheet free-standing, with no substrate, metal film or field. Energies are static, with no zero-point or thermal terms, and with collinear spin and no spin–orbit coupling.", "search": "The learned potential PET-MAD-S 1.6 proposed the structures: it dropped the atom on up to ten spots of each face (or of one, where they're alike) and put it at 16 random places in the sheet, all within 3.4 Å of the defect's middle. The minima and tops given here were then relaxed in r²SCAN+rVV10, with every atom free and the cell fixed, the tops by a climbing elastic band. The atom was also dropped into the widest channel in r²SCAN+rVV10 itself. The path is the lowest over all those hops, which may be joined through copies by symmetry. Hops that looked far lower than the highest weren't climbed. No path was tried on which the atom stays behind in place of one of the sheet's, so a lower route may exist.", "lab_check": "The barriers are unchecked, as we found no measured one for a metal's passage through a known opening. Against related measurements, mostly on supported sheets or bulk crystals, r²SCAN+rVV10 missed two of our marks. Taking a top under the free atom's energy plus 0.3 eV as passable, it gave 4 of 5 reported outcomes (3 of them inferred with DFT's help), but not the only one that was blocked, Au at bilayer silica. For K on graphene it gave a binding 46% (0.46 eV) stronger, and a height just over 7% lower, than those on graphite, against marks of 25% and 7%. It met our marks on 6 bond lengths in graphene's holes (1.2% off on average; 4 are EXAFS fits of N-doped carbon powders) and on adatoms' sites and magnetism (5 of 6 right, but not Co's site).", "known_errors": "The search can miss a lower path or minimum. A second one, with other random starts and twice the effort, moved 5 of 58 random cases' barriers by over 0.1 eV: one down by 0.4 eV (53%), and four up by 8 to 14%. Another learned potential led DFT to a barrier over 0.1 eV lower in 2 of 27 (by 4 to 5%), and to such a deeper minimum in 1 of 28 (by 7% of its binding). Cells about twice as large moved 10 barriers by 0.05 eV on average (1.5% of their mean, but 45% of the smallest), and their binding energies by up to 7%, though the cases that depend most on the k-mesh weren't among them. In 4 cases VASP, on the same structures, differed by up to 0.02 eV in the barrier (at most 8%) and up to 0.13 eV in the binding energy (29% of that one).", "definitions": "A minimum counts if the guest has pulled none of the sheet's atoms from its place and lies within 4.2 Å of the defect's axis, or else only where no other was found. A landing is the lowest such one that an atom dropped from that side relaxed into, which can lie within the sheet, or at which the proposed paths stopped at over 0.5 Å from the middle on that side, if the way from there has the same top. A barrier is the path's top over that landing, so it leaves out the energy to get away again afterwards. The binding energy is the free atom's and the empty sheet's, less that of the deepest minimum that counts, which needn't lie on the path. A height is over the sheet's middle plane, as that lies about the atom. The solid metal is bcc Li.", "empty_sheet": {"cell": "C60O6", "unstrained_lattice_constant_A": 2.455, "faces_are_alike": true, "widest_straight_channel_radius_to_the_nuclei_A": 2.83, "buckling_A": 0.0, "cell_moment_muB": {"r²SCAN+rVV10": 0.0, "HSE06+rVV10": 0.0, "rev-vdW-DF2": 0.0, "RPBE": 0.0}, "work_function_of_the_upper_face_eV": 4.06, "about": "This is the lowest form that was found from starts near the plain cut. One whose atoms have hopped to other sites could be lower.", "largest_move_as_the_opening_relaxed_A": 0.04}, "free_atom_moment_muB": {"r²SCAN+rVV10": 1.0, "HSE06+rVV10": 1.0, "rev-vdW-DF2": 1.0, "RPBE": 1.0}, "outcome": "From above the atom relaxes as far as it does from below, so no barrier was found on the way in. What holds it back is the depth of its minimum. In r²SCAN+rVV10 the opening holds the atom 0.6 eV more tightly than the perfect sheet does, so getting away costs more than passing.", "energies": {"barrier_from_above_eV": {"r²SCAN+rVV10": 0.0}, "binding_energy_eV": {"r²SCAN+rVV10": 1.96, "HSE06+rVV10": 1.82, "rev-vdW-DF2": 1.94, "RPBE": 1.58}, "deepest_minimum_over_the_solid_metal_eV": {"r²SCAN+rVV10": -0.34}, "deepest_minimum_over_an_adatom_on_the_perfect_sheet_eV": {"r²SCAN+rVV10": -0.58, "HSE06+rVV10": -0.5, "rev-vdW-DF2": -0.63, "RPBE": -0.55}}, "agreement": {"binding_energy": "The 4 functionals span 0.38 eV (19% of r²SCAN+rVV10's value), and agree on the sign."}, "landing_from_above": {"height_A": -0.0, "nearest_neighbours_A": {"O": [1.99, 2.01]}, "guest_hirshfeld_moment_muB": 0.0, "guest_bader_charge_e": 0.95, "largest_move_of_a_sheet_atom_A": 0.03, "cell_moment_muB": {"r²SCAN+rVV10": 0.0, "HSE06+rVV10": 0.0, "rev-vdW-DF2": 0.0, "RPBE": 0.0}, "work_function_of_the_upper_face_eV": 3.11}, "structures": {"about": "Cartesian positions in Å, from r²SCAN+rVV10, of the guest and of 24 of the sheet's atoms about its way.", "cell": [[14.728, 0.0, 0.0], [-7.364, 12.755, 0.0], [0.0, 0.0, 14.0]], "empty": ["C -1.21 3.51 0.00", "O 0.00 2.83 0.00", "C 2.43 -2.80 0.00", "C 3.66 -3.53 0.00", "O 2.45 -1.41 0.00", "O 2.45 1.41 0.00", "C 3.64 0.70 0.00", "C 1.21 3.51 0.00", "C 2.43 2.80 0.00", "C 3.64 -0.70 0.00", "C -3.66 -3.53 0.00", "C -4.89 -1.40 0.00", "C -4.89 1.40 0.00", "C -3.64 0.70 0.00", "C -1.23 -4.93 0.00", "C -2.43 -2.80 0.00", "C -1.21 -3.51 0.00", "C -3.64 -0.70 0.00", "O -2.45 -1.41 0.00", "O -2.45 1.41 0.00", "C -2.43 2.80 0.00", "C 1.23 -4.93 0.00", "O 0.00 -2.83 0.00", "C 1.21 -3.51 0.00"], "landing_from_above": ["Li -0.50 -0.85 0.00", "C -1.21 3.51 0.00", "O 0.00 2.82 0.00", "C 2.44 -2.80 0.00", "C 3.66 -3.53 0.00", "O 2.43 -1.41 0.00", "O 2.44 1.41 0.00", "C 3.65 0.71 0.00", "C 1.22 3.51 0.00", "C 2.43 2.81 0.00", "C 3.65 -0.70 0.00", "C -3.67 -3.54 0.00", "C -4.88 -1.41 0.00", "C -4.89 1.41 0.01", "C -3.65 0.71 0.01", "C -1.23 -4.95 0.00", "C -2.44 -2.83 0.00", "C -1.23 -3.52 0.00", "C -3.65 -0.69 0.01", "O -2.42 -1.41 0.01", "O -2.43 1.40 0.01", "C -2.43 2.81 0.01", "C 1.23 -4.93 0.00", "O -0.01 -2.80 0.00", "C 1.23 -3.51 0.00"]}, "run_times": ["relaxation with r²SCAN+rVV10 in our DFT code (2 atoms): 4 s on 8 vCPUs (AMD EPYC).", "starting structures, relaxed by the learned potential PET-MAD-S 1.6 (66 atoms): 47 s on 4 vCPUs (AMD EPYC).", "r²SCAN+rVV10 relaxations in our DFT code, with searches for lower electronic states, 8 runs (66 to 67 atoms): 65 to 257 s each on 16 vCPUs (AMD EPYC).", "a search for resting places and paths, by the learned potential PET-MAD-S 1.6 (67 atoms): 110 s on 8 vCPUs (AMD EPYC).", "single points in our DFT code, with searches for lower electronic states, by r²SCAN+rVV10, rev-vdW-DF2, RPBE, 3 runs (1 to 67 atoms): 74 to 423 s each on 16 vCPUs (AMD EPYC).", "HSE06+rVV10 single point in our DFT code, started from r²SCAN+rVV10's, with searches for lower electronic states, 3 runs (1 to 67 atoms): 17 to 37 s each on one H200.", "r²SCAN+rVV10 relaxation of the solid metal in our DFT code (1 atoms): 17 s on 8 vCPUs (AMD EPYC)."]}